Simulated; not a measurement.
{"formula": "SnNb2O6", "space_group": "R3m", "property": "lattice thermal conductivity", "of": {"temperature_K": 300}, "method": {"name": "the phonons' Boltzmann equation with three-phonon, four-phonon and isotope scattering, and wave-like tunnelling between branches, on forces from r²SCAN", "program": "The DFT code, phono3py 4.13 and FourPhonon 1.3, with our own scripts for the force constants", "known_error": "In our test of r²SCAN near 300 K on 7 crystals with such strongly damped phonons, it was typically a factor of 1.4 from the measured value, and mostly too low."}, "notes": ["The crystal is taken as perfectly ordered, and any mixing of its elements on one kind of site, as in a solid solution, would usually lower the conductivity, and greatly if their masses differ widely.", "The conductivity is a mean over directions, for the perfect lattice as it is at 0 K, whether or not that survives to this temperature.", "The force constants were fitted to the forces in 52 randomly displaced supercells, with Born charges found by perturbation theory with r²SCAN.", "The strongest bonds set the cubic forces' share, which says little of a loosely held atom.", "The carriers' medians are weighted by the heat that each mode carries, and that of the free path needn't be the product of the other two. These medians follow whichever modes still carry the heat, so more scattering can raise them.", "Branches are counted from the lowest at each wavevector.", "The phonons' mesh has 225 wavevectors, and a listed mode's share of the heat is that of all its equivalent wavevectors together. The modes nearest Γ also stand for the longer waves that the mesh misses, so their shares, and those of the lowest frequencies, depend on the mesh.", "Tunnelling between branches is in the conductivity, and is left out of the shares of the heat and of the medians.", "An element's sites are numbered in the order in which the structure lists them.", "Wavevectors q are in the reciprocal axes of the conventional cell.", "The values leave out spin–orbit coupling.", "The remaining notes are on the crystal's structure and ground state.", "The gap in r²SCAN is typically 20 to 30% too narrow, by our tests."], "caution": "Some of these results are doubtful; see the notes after them.", "values": {"conductivity_W_per_m_K": 1.1, "conductivity_by_axis_W_per_m_K": {"a": 1.2, "b": 1.2, "c": 1.0}, "isotopically_pure_conductivity_W_per_m_K": 1.1, "conductivity_in_100_nm_grains_W_per_m_K": 1.1, "conductivity_by_axis_within_one_100_nm_grain_W_per_m_K": {"a": 1.1, "b": 1.1, "c": 1.0}, "frequency_below_which_heat_is_carried_in_100_nm_grains_cm-1": {"50%": 95, "90%": 409}, "percent_of_heat_by_the_lowest_three_branches_in_100_nm_grains": 20, "lattice_thermal_diffusivity_mm2_per_s": 0.48, "isochoric_heat_capacity_MJ_per_m3_K": 2.33, "heat_carriers": {"median_free_path_nm": 1.8, "median_speed_km_per_s": 1.7, "median_lifetime_ps": 1.0, "percent_of_heat_capacity_that_carries_half_the_heat": 3.0}, "frequency_below_which_heat_is_carried_cm-1": {"50%": 81, "90%": 397}, "percent_of_heat_by_frequency_cm-1": {"0 to 100": 54, "100 to 200": 23, "200 to 300": 10, "300 to 400": 3, "400 to 500": 3, "500 to 600": 2, "over 600": 5}, "percent_of_heat_by_branch": {"1": 13, "2": 6, "3": 6, "4": 15, "5": 8, "6": 3, "7 to 81": 49}, "modes_that_carry_the_most_heat": [{"branch": 1, "at": "q = (1/5, 0, 0)", "equivalent_wavevectors": 6, "frequency_cm-1": 19, "speed_km_per_s": 2.5, "lifetime_ps": 20, "percent_of_heat": 11.9}, {"branch": 4, "at": "q = (1/5, 1/5, 1/3)", "equivalent_wavevectors": 12, "frequency_cm-1": 55, "speed_km_per_s": 3.2, "lifetime_ps": 2.6, "percent_of_heat": 4.2}, {"branch": 2, "at": "q = (1/5, 0, 0)", "equivalent_wavevectors": 6, "frequency_cm-1": 21, "speed_km_per_s": 2.5, "lifetime_ps": 6.6, "percent_of_heat": 3.8}, {"branch": 4, "at": "q = (1/5, 0, 0)", "equivalent_wavevectors": 6, "frequency_cm-1": 39, "speed_km_per_s": 4.3, "lifetime_ps": 2.1, "percent_of_heat": 3.6}, {"branch": 5, "at": "q = (0, 0, 1/3)", "equivalent_wavevectors": 2, "frequency_cm-1": 54, "speed_km_per_s": 4.3, "lifetime_ps": 2.2, "percent_of_heat": 2.0}, {"branch": 5, "at": "q = (0, 1/5, 1/3)", "equivalent_wavevectors": 6, "frequency_cm-1": 57, "speed_km_per_s": 3.7, "lifetime_ps": 1.4, "percent_of_heat": 2.0}, {"branch": 5, "at": "q = (1/5, 0, 1/3)", "equivalent_wavevectors": 6, "frequency_cm-1": 57, "speed_km_per_s": 3.6, "lifetime_ps": 1.1, "percent_of_heat": 1.5}, {"branch": 5, "at": "q = (1/5, 1/5, 0)", "equivalent_wavevectors": 6, "frequency_cm-1": 69, "speed_km_per_s": 3.9, "lifetime_ps": 0.96, "percent_of_heat": 1.2}], "heat_capacity_weighted_anharmonic_linewidth_percent_of_frequency": 7.0, "cubic_forces_at_classical_thermal_displacements_percent_of_harmonic": 15, "four_phonon_percent_of_heat_carrying_phonons_scattering": 15, "tunnelling_percent_of_conductivity": 58}, "structure": {"cell": {"a": 10.583, "c": 11.589}, "sites": [["Sn", "3a", 0, 0, 0], ["Sn", "3a", 0, 0, 0.2716], ["Sn", "3a", 0, 0, 0.6116], ["Nb", "18c", 0.0169, 0.3383, 0.1366], ["O", "9b", 0.0892, 0.9108, 0.1287], ["O", "9b", 0.1554, 0.8446, 0.789], ["O", "9b", 0.1799, 0.8201, 0.5136], ["O", "9b", 0.2339, 0.7661, 0.1764], ["O", "18c", 0.0499, 0.381, 0.9837]], "relaxed_in": "r²SCAN", "starting_structure": "a guess, made by putting other elements into another crystal's structure, and relaxing or resizing it with learned potentials"}, "ground_state": {"method": "r²SCAN", "program": "dft", "energy_above_hull_meV_per_atom": 30, "magnetic_order": "none"}, "notes_on_the_results": {"notes": ["The conductivity would be 10% higher without four-phonon scattering, and unchanged in the relaxation-time approximation.", "Our own correction for the longest sound waves, which phono3py's mesh samples poorly, gives 4% of the conductivity.", "The grains' walls are taken to scatter every phonon. The conductivity in grains includes 0.65 W/(m K) of tunnelling, which was calculated again with the walls' scattering added to the modes' widths. The values by axis within one grain include tunnelling.", "Tunnelling isn't calculated again for the mean values without four-phonon scattering and with one isotope of each element, but is held at 0.65 W/(m K).", "By the fitted force constants, the lowest optical mode at Γ is 36 cm⁻¹, moving the atoms mostly perpendicular to c, with 93% of its kinetic energy on Sn (82% on Sn2); and the lowest mode of the waves that double the cell, at q = (1/2, 0, 1/2), is 31 cm⁻¹, moving the atoms mostly perpendicular to c, with 91% of its kinetic energy on Sn (88% on Sn2). Under 40 cm⁻¹ the fit can be off by tens of cm⁻¹, and can hide a weak instability. A mode can be low because its atoms are heavy, so these shares needn't show which atom is held most loosely.", "At 300 K its phonons are strongly damped. Heat then also shifts their frequencies, which is left out, and can change the value by a third or more.", "A separate calculation of its harmonic spectrum, by frozen waves, found no imaginary mode at its own wavevectors.", "The remaining notes are on the crystal's structure and ground state.", "The crystal lies 30 meV per atom above another structure of this formula, a measured one (COD 9004194) in space group C2/c."]}, "run_times": {"this_property": ["Drawing of randomly displaced supercells: 2 s on 4 vCPUs (Intel Xeon).", "r²SCAN single point, 56 runs: from 8 s (81 atoms, 4 k-points) to 47 s (135 atoms, 2×2×2 k-mesh) on 16 vCPUs (AMD EPYC), summing to 18 min.", "r²SCAN DFPT permittivity and Born charges with their ground state (27 atoms, 54 k-points, further k-points of its own for the field's response): 19 s on 16 vCPUs (AMD EPYC).", "phono3py and FourPhonon, phonon Boltzmann transport with three-phonon scattering and randomly sampled four-phonon processes, after a fit of force constants to given forces (27 atoms, 225 three-phonon q-points): 6.6 min on 16 vCPUs (AMD EPYC).", "Together these used 6.6 vCPU-hours."]}}